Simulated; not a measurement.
{"material": "amorphous Al₇₁Si₂₄Y₅ oxide", "family": "silicate, aluminate and oxynitride glasses", "design": {"Al": 71, "Mg": 0, "Sr": 0, "La": 0, "Y": 5, "Sc": 0, "Ta": 0, "Ti": 0, "nitrogen": 0}, "nominal_atomic_percent": {"Al": 27.1, "Si": 9.16, "Y": 1.91, "O": 61.83}, "method": "A learned potential (a NEP fitted to r²SCAN) cooled 16 melts of about 400 atoms from 3450 K at 7 K/ps in LAMMPS. Anions were kept from pairing in the melts, and any percentage of N in the name is of the anions. The densities and neighbours are the potential's, at 300 K, over the 16 that stayed amorphous. The mean coordination counts the anions around a cation, which lie within 2.4 Å of Al, 2.1 Å of Si and 3 Å of Y. The neighbours are counted in the same way. The rest are means over small cells, which the potential quenched faster. r²SCAN in the DFT code relaxed the atoms without spin, in a cell whose volume the potential had set, and HSE06 was run on the result. A gap lies between a cell's highest filled and lowest empty levels at Γ, so tail and defect states count. The formation energy is from the elements' crystals and O₂ and N₂ molecules, with no correction. The quench is many orders of magnitude faster than any real melt's, and the glass has no hydrogen or pores, so a deposited film may be denser or lighter. This composition may crystallise or unmix when it is really melted.", "check_against_measurements": {"summary": "This method's density was compared with 56 measurements on bulk silicate, aluminate and oxynitride glasses, of which 23 were new after the potential's last refit. It was 4% low on average and 11% low at worst, in the only glass with Ta, and a change between two glasses was off by 3.7% (root mean square). Only one glass had Ti, and every one with nitrogen also had Mg, Sr, Sc, Y or La. The number density is the same quantity over the known mean mass, so it has the same errors. No deposited film was compared, and nor was any gap, formation energy or coordination number.", "properties": {"density": {"bar": "met", "least_change_taken_as_resolved": "8%"}, "number density": {"bar": "met", "least_change_taken_as_resolved": "8%"}}}, "density_g_per_cm3": {"mean": 2.879, "standard_error": 0.01}, "atoms_per_nm3": {"mean": 80.738, "standard_error": 0.279}, "mean_coordination": {"mean": 4.42, "standard_error": 0.01}, "formation_energy_ev_per_atom": {"mean": -3.093, "standard_error": 0.01}, "r2scan_gap_ev": {"mean": 4.341, "standard_error": 0.098}, "hse06_gap_ev": {"mean": 5.435, "standard_error": 0.1}, "each_glass_density_g_per_cm3": [2.91, 2.908, 2.802, 2.884, 2.881, 2.922, 2.917, 2.81, 2.896, 2.842, 2.895, 2.864, 2.811, 2.922, 2.884, 2.913], "neighbours": {"Al": {"O": {"number": 4.392, "distance_angstrom": 1.818}}, "Si": {"O": {"number": 4.022, "distance_angstrom": 1.633}}, "Y": {"O": {"number": 6.738, "distance_angstrom": 2.396}}}, "small_cells": {"asked": 6, "relaxed": 6, "with_hse06": 6, "whose_relaxation_ended_early": 0, "with_crystalline_order": 0}, "run_times": ["a learned potential's quench at 7 K/ps in LAMMPS, 4 melts to a run, 4 runs (398 to 401 atoms): 4,414 to 4,546 s each on 4 vCPUs (AMD EPYC).", "a learned potential's quench of 6 small cells in LAMMPS (81 atoms): 176 s on 4 vCPUs (AMD EPYC).", "r²SCAN relaxation, 6 runs (79 to 81 atoms): 12 to 42 s each on 16 vCPUs (AMD EPYC, Intel Xeon).", "r²SCAN single point, 6 runs (79 to 81 atoms): 5 to 11 s each on 16 vCPUs (AMD EPYC, Intel Xeon).", "HSE06 single point, 6 runs (79 to 81 atoms): 11 to 25 s each on 16 vCPUs (AMD EPYC)."]}